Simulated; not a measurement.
{"formula": "Rb2KAs2", "space_group": "C2/c", "property": "band gap", "method": {"name": "HSE06, without phonons or spin–orbit coupling", "program": "dft", "known_error": "We have no test on such magnets, and in our tests on 44 magnetic insulators of 3d metals HSE06 missed the measured gap by 0.7 eV on average."}, "notes": ["Coordinates of k are in the reciprocal axes of the conventional cell."], "caution": "The crystal's structure or ground state is in some doubt; see the notes after the results.", "values": {"band_gap_eV": 0.33, "gap_type": "direct", "valence_top_at": "zone-boundary point k = (1, 0, 0)", "conduction_bottom_at": "zone-boundary point k = (1, 0, 0)", "least_direct_gap_eV": 0.33, "sizes_of_the_largest_moments_within_atomic_spheres_μB": {"As": 0.16}}, "structure": {"cell": {"a": 11.93, "b": 6.52, "c": 9.641, "beta": 104.38}, "sites": [["Rb", "8f", 0.1519, 0.1695, 0.1449], ["K", "4e", 0, 0.6408, 0.25], ["As", "8f", 0.1582, 0.3252, 0.4996]], "relaxed_in": "r²SCAN+rVV10", "starting_structure": "a calculated one from the Alexandria database"}, "ground_state": {"method": "r²SCAN+rVV10", "program": "dft", "energy_above_hull_meV_per_atom": 65, "band_gap_eV": 0.0, "magnetic_order": "ferromagnetic", "kind_of_order_is_decided_in_this_method": false}, "notes_on_the_results": {"notes": ["Both edges belong to the minority spin.", "The remaining notes are on the crystal's structure and ground state.", "The magnetic order is undecided, since the lowest states are too close to rank with confidence. DFT often gives a metal weak moments that the real one lacks, so this one's may not be real."]}, "run_times": {"this_property": ["HSE06 single point with band energies, 2 runs (10 atoms, 48 k-points, spin-polarised): 1.9 min (bands at 13 k-points) and 2.0 min (bands at 5 k-points) on 16 vCPUs (Intel Xeon)."]}}